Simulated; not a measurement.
{"formula": "KCeS2", "space_group": "R-3m", "property": "electric field gradients and quadrupole couplings", "method": {"name": "r²SCAN+rVV10", "program": "dft", "known_error": "In our tests on 74 crystals, none a known magnet or with a U, 83 quadrupole couplings lay typically 10% from the measured ones, but small ones can be far off, and in four salts with nearly degenerate d orbitals Fe's Mössbauer splittings were mostly 1.6 to 3 times too large."}, "notes": ["The gradients are for atoms at rest. Vzz is the tensor's principal value of largest size. A coupling is the size of eQVzz/h, for the isotope's tabulated quadrupole moment Q (Stone, IAEA, INDC(NDS)-0833, 2021).", "Spin–orbit coupling is left out, which can move the gradients at and beside Ce. In our tests it moved some heavy elements' by next to nothing, and Bi's in Bi₂Se₃ by over half.", "The gradients are those of the magnetic state, whose order, uneven filling of the orbitals or slight distortion can give a site a gradient or an asymmetry that the structure's symmetry forbids. Where it makes a site's atoms differ, the largest is given. An NQR line leaves out the hyperfine field of that order, which would split it.", "The remaining notes are on the crystal's structure and ground state.", "r²SCAN leaves the 4f electron of trivalent Ce at the Fermi level, which can make an insulator a metal. A partly filled 4f shell has several states in r²SCAN, and a calculation can end in one that is up to 0.1 eV per atom above the lowest.", "r²SCAN+rVV10 can choose the wrong magnetic order, or give one to a crystal that really has none."], "caution": "The crystal's structure or ground state is in some doubt; see the notes after the results.", "structure": {"cell": {"a": 4.219, "c": 21.747}, "sites": [["K", "3a", 0, 0, 0], ["Ce", "3b", 0, 0, 0.5], ["S", "6c", 0, 0, 0.2368]], "relaxed_in": "r²SCAN+rVV10", "starting_structure": "a calculated one from the Materials Project"}, "values": {"sites": {"K": {"Vzz_1e21_V_per_m2": -1.24, "asymmetry": 0.0, "Vzz_axis": "along c", "isotope": "39K", "quadrupole_coupling_size_MHz": 1.8, "highest_NQR_line_MHz": 0.901}, "Ce": {"Vzz_1e21_V_per_m2": null}, "S": {"Vzz_1e21_V_per_m2": 0.31, "asymmetry": 0.0, "isotope": "33S", "quadrupole_coupling_size_MHz": 0.513, "highest_NQR_line_MHz": 0.256}}}, "ground_state": {"method": "r²SCAN+rVV10", "program": "dft", "energy_above_hull_meV_per_atom": 0, "magnetic_order": "ferromagnetic", "kind_of_order_is_decided_in_this_method": false}, "notes_on_the_results": {"notes": ["In 10²¹ V/m², Vzz comes out as +4.79 (asymmetry 0.00) at Ce. That isn't given as a value, since the f shell may be partly filled, and this calculation can't be relied on for which of its orbitals are filled.", "The remaining notes are on the crystal's structure and ground state.", "The magnetic order is undecided, since the lowest states are too close to rank with confidence.", "The gap depends on the order: in r²SCAN+rVV10 and on the same k-points, another state, with opposed spins and no net moment, has a gap that is 0.07 eV wider.", "Beside the open 4f shell of trivalent Ce, the gap in r²SCAN+rVV10 usually opens at the 4f levels, and one of this size was typically a third of HSE06's in our tests."]}, "run_times": {"this_property": ["r²SCAN+rVV10 single point with electric field gradients (4 atoms, 512 k-points, spin-polarised): 39 s on 4 vCPUs (AMD EPYC)."]}}